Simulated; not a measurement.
{"formula": "Hf2AgAu3", "space_group": "P4mm", "property": "orbital make-up of the electronic states", "method": {"name": "r²SCAN, with Löwdin's projections of the states", "program": "our DFT code", "known_error": "In our tests on 61 crystals, our DFT code and VASP agreed within 0.05 eV on a centre and 1 point on a share nine times in ten, but another choice of orbitals often changes a share by 10 to 60% of itself, and typically moves a centre by 0.1 eV, or by 0.3 for an early metal's d and 0.7 for a metal's p."}, "notes": ["Our DFT code projects the states on free atoms' orbitals, made orthogonal by Löwdin's method, and our own script averages over energy, so counts and shares are approximate.", "A shell's centre is the mean energy of the middle 80% of its filled states, over all its element's atoms, and its marks are the means around their 10% and 90% points. Its count includes its share of the bonds, so a formally empty shell has one too.", "Energies are from the Fermi level, and states are counted down to −12 eV, or −17 for Hf 5d. A shell may have gaps between its marks, so its centre is a mean and needn't be a level. Weight in a distant band can pull a mark far out, and the centre too.", "Densities of states are of both spins, and are converged to about 5%, except beside narrow peaks and in dips. Those at the Fermi level are averaged over about 0.1 eV, so beside a steep edge they take in its tail.", "The rest of the states lies in shells that aren't named, such as most elements' outer s, or in no orbital, as between the atoms. Most metals' empty p shells aren't projected on, so their neighbours' counts and shares take in part of that weight.", "These states are calculated without spin–orbit coupling, which would split Au 5d and Hf 5d."], "caution": "The crystal's structure or ground state is in some doubt; see the notes after the results.", "structure": {"cell": {"a": 3.545, "c": 8.769}, "sites": [["Hf", "1a", 0, 0, 0], ["Hf", "1b", 0.5, 0.5, 0.4937], ["Ag", "1a", 0, 0, 0.6693], ["Au", "1a", 0, 0, 0.3336], ["Au", "1b", 0.5, 0.5, 0.1642], ["Au", "1b", 0.5, 0.5, 0.8272]], "relaxed_in": "r²SCAN", "starting_structure": "a calculated one from the Open Quantum Materials Database"}, "values": {"filled_shells": {"Hf 5d": {"electrons_per_atom": 3.2, "centre_eV": -3.31, "lower_mark_eV": -7.1, "upper_mark_eV": -0.5}, "Ag 4d": {"electrons_per_atom": 9.7, "centre_eV": -5.96, "lower_mark_eV": -7.1, "upper_mark_eV": -4.5}, "Au 5d": {"electrons_per_atom": 9.5, "centre_eV": -5.78, "lower_mark_eV": -7.2, "upper_mark_eV": -4.3}}, "states_at_the_fermi_level_per_eV_per_atom": 0.29, "mean_states_per_eV_per_atom_in_ranges_from_the_fermi_level": {"−1.5 to 0 eV": 0.31, "−0.3 to 0 eV": 0.29, "0 to 0.3 eV": 0.42, "0 to 1.5 eV": 0.81}, "shares_at_the_fermi_level_percent": {"Hf 5d": 70, "Au 5d": 10, "Ag 4d": 2, "the rest": 18}, "states_at_the_fermi_level_per_eV_per_atom_of_its_element": {"Hf 5d": 0.6, "Ag 4d": 0.038, "Au 5d": 0.057}}, "ground_state": {"method": "r²SCAN", "program": "our DFT code", "energy_above_hull_meV_per_atom": 42, "magnetic_order": "antiferromagnetic", "kind_of_order_is_decided_in_this_method": false}, "notes_on_the_results": {"notes": ["Within 1.5 eV of the Fermi level the density of states, per eV and atom and averaged over about 0.1 eV, is highest (1.32) at +1.30 eV. Within 1.5 eV of the Fermi level it is lowest (0.24) at −0.55 eV.", "The remaining notes are on the crystal's structure and ground state.", "The magnetic order is undecided, since the lowest states are too close to rank with confidence. DFT often gives a metal weak moments that the real one lacks, so this one's may not be real."]}, "run_times": {"this_property": ["Our DFT code, r²SCAN single point with density of states (12 atoms, 300 k-points, 1,444-point k-mesh for the density of states, spin-polarised): 87 s on 16 vCPUs (AMD EPYC)."]}}